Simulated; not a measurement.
{"formula": "InHf4Te8", "space_group": "R-3m", "property": "electric field gradients and quadrupole couplings", "method": {"name": "r²SCAN+rVV10", "program": "dft", "known_error": "In our tests on 74 crystals, 83 quadrupole couplings of various elements lay typically 10% from the measured ones, and within 25% four times in five, though small ones can be far off."}, "notes": ["The gradients are for atoms at rest. Vzz is the tensor's principal value of largest size. A coupling is the size of eQVzz/h, for the isotope's tabulated quadrupole moment Q (Stone, IAEA, INDC(NDS)-0833, 2021). A site's number counts its element's sites in the structure's order.", "Spin–orbit coupling is left out, which can move the gradients at and beside In, Hf and Te. In our tests it moved some heavy elements' by next to nothing, and Bi's in Bi₂Se₃ by over half."], "values": {"sites": {"In": {"Vzz_1e21_V_per_m2": -1.59, "asymmetry": 0.0, "Vzz_axis": "along c", "isotope": "115In", "quadrupole_coupling_size_MHz": 29.6, "highest_NQR_line_MHz": 4.93}, "Hf1": {"Vzz_1e21_V_per_m2": -8.29, "asymmetry": 0.0, "isotope": "177Hf", "quadrupole_coupling_size_MHz": 676, "highest_NQR_line_MHz": 145}, "Hf2": {"Vzz_1e21_V_per_m2": -10.7, "asymmetry": 0.06, "isotope": "177Hf", "quadrupole_coupling_size_MHz": 875, "highest_NQR_line_MHz": 187}, "Te1": {"Vzz_1e21_V_per_m2": -2.54, "asymmetry": 0.0}, "Te2": {"Vzz_1e21_V_per_m2": 8.04, "asymmetry": 0.29}}}, "structure": {"cell": {"a": 7.964, "c": 23.35}, "sites": [["In", "3a", 0, 0, 0], ["Hf", "3b", 0, 0, 0.5], ["Hf", "9d", 0.5, 0, 0.5], ["Te", "6c", 0, 0, 0.2416], ["Te", "18h", 0.1649, 0.8351, 0.575]], "relaxed_in": "r²SCAN+rVV10", "starting_structure": "a calculated one from the Alexandria database"}, "ground_state": {"method": "r²SCAN+rVV10", "program": "dft", "energy_above_hull_meV_per_atom": 45, "magnetic_order": "none"}, "notes_on_the_results": {"notes": ["By Löwdin's projections, In's p orbital along the axis of Vzz holds 0.45 electrons, and the two across it 0.41 each on average. These counts move charge from anions to cations, so they compare only between sites with like neighbours, and to about 0.03 electron. In our tests an imbalance of under 0.2 electron followed the gradient poorly.", "At Hf1, Hf2, Te1 and Te2, a coarser mesh of k-points may change the gradient by up to a quarter, or by 0.04 × 10²¹ V/m² where it is small."]}, "run_times": {"this_property": ["r²SCAN+rVV10 single point with electric field gradients, 2 runs (13 atoms): 20 s (448 k-points) and 31 s (245 k-points) on 16 vCPUs.", "r²SCAN+rVV10 single point (13 atoms, 245 k-points): 27 s on 16 vCPUs (Intel Xeon).", "Together these used 21 vCPU-minutes."]}}